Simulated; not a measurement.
{"formula": "InAsTe3", "space_group": "P2_1/m", "property": "band gap", "method": {"name": "HSE06, without phonons or spin–orbit coupling, but for the values that name the coupling", "program": "dft"}, "notes": ["HSE06's band edges were sought on its k-mesh, at points where the ground state's bands lie at or near their edges, and where its own levels pointed to a narrower gap. So a place that symmetry doesn't fix is usually taken from those bands, and is only rough.", "The change that spin–orbit coupling makes to the gap is from HSE06 made self-consistent with it.", "Coordinates of k are in the reciprocal axes of the conventional cell."], "caution": "Some of these results are doubtful; see the notes after them.", "structure": {"cell": {"a": 7.06, "b": 4.163, "c": 10.237, "beta": 90.63}, "sites": [["In", "2e", 0.086, 0.25, 0.3245], ["As", "2e", 0.4047, 0.25, 0.702], ["Te", "2e", 0.0841, 0.25, 0.8425], ["Te", "2e", 0.4321, 0.25, 0.1567], ["Te", "2e", 0.7456, 0.25, 0.4979]], "relaxed_in": "r²SCAN+rVV10", "starting_structure": "a calculated one from the Alexandria database"}, "values": {"band_gap_eV": 0.1, "gap_type": "indirect", "valence_top_at": "near k = (0.12, 0.23, −0.39)", "conduction_bottom_at": "zone-boundary point k = (0.5, 0, 0)", "least_direct_gap_eV": 0.48, "least_direct_gap_at": "near k = (0.5, 0.03, 0)", "band_gap_with_spin_orbit_eV": 0.09, "least_direct_gap_with_spin_orbit_eV": 0.37}, "ground_state": {"method": "r²SCAN+rVV10", "program": "dft", "energy_above_hull_meV_per_atom": 25, "band_gap_eV": 0.0, "band_gap_with_spin_orbit_eV": 0.0, "magnetic_order": "none"}, "notes_on_the_results": {"notes": ["In so narrow a gap the coupling may have inverted the bands, which this calculation doesn't check.", "The remaining notes are on the crystal's structure and ground state.", "The ground state's bands, in r²SCAN+rVV10, touch or overlap only slightly, and that functional can close a real gap.", "Spin–orbit coupling takes the ground state's density of states at the Fermi level from 0.02 to 0.06 per eV per atom."], "on_the_method": {"known_error": "In our tests on 27 semiconductors to which it gave under 1 eV, HSE06 missed the measured gap by 0.2 eV on average."}}, "run_times": {"this_property": ["HSE06 single point with band energies, 13 runs (10 atoms): from 17 s (18 k-points, bands at 9 k-points) to 1.7 min (30 k-points, bands at 12 k-points) on 16 vCPUs, summing to 9.7 min.", "HSE06+SOC single point with band energies, 4 runs (10 atoms, 30 k-points): from 2.0 min (bands at 3 k-points) to 3.5 min (bands at 11 k-points) on 32 vCPUs (AMD EPYC), summing to 11 min.", "Together these used 8.2 vCPU-hours."]}}